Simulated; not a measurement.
{"series": "on α-cristobalite SiO₂(101) with 4.9 single silanols per nm²: first M(NMe₂)₄ binds at O–H and loses NMe₂ as HNMe₂; and in this step the radical NH₂ takes a hydrogen from the grafted group's NMe₂", "what_changes": "the central atom M", "about": "These values are gathered from the members' own records, and the series may have further members that aren't given here. A pair of members is compared in the methods that have both. The methods disagree on it if two put it in opposite orders, each by more than any stated margin, and it's otherwise too close to tell if one is within that margin. Signs are counted likewise. A percentage is null where the mean size is within the margin. Agreement between methods doesn't show that they're right.", "quantities": [{"quantity": "the barrier from the lowest earlier minimum on the surface to the saddle, in eV", "methods_and_checks": [{"for": ["Sn"], "about": "Plane-wave PAW DFT on slabs in the DFT code, with no zero-point terms. A learned potential proposed the structures, r²SCAN+rVV10 converged them, and any other method is a single point on those. This sort of step hasn't been checked against measurements. Where 17 of our saddles' energies from the gas were set against experiments, mostly for small molecules on silicon and metals, r²SCAN+rVV10 was off by 0.38 eV on average (70% of their mean size), and too low in 16. On the same structures the error was 0.30 eV (55%) in rev-vdW-DF2, 0.28 eV (51%) in RPBE. RPBE has no dispersion term, so can put a state that dispersion binds, as it does a large adsorbed molecule, far too high. The methods' agreement is therefore also counted without it. A value “on a cluster” is a hybrid's on the slab, corrected to the named method on a cluster that is cut from it, and so isn't independent of that hybrid's."}, {"for": ["Zr"], "about": "Plane-wave PAW DFT on slabs in the DFT code, with no zero-point terms. A learned potential proposed the structures, r²SCAN+rVV10 converged them, and any other method is a single point on those. This sort of step hasn't been checked against measurements. Where 17 of our saddles' energies from the gas were set against experiments, mostly for small molecules on silicon and metals, r²SCAN+rVV10 was off by 0.38 eV on average (70% of their mean size), and too low in 16. On the same structures the error was 0.30 eV (55%) in rev-vdW-DF2, 0.28 eV (51%) in RPBE. RPBE has no dispersion term, so can put a state that dispersion binds, as it does a large adsorbed molecule, far too high. The methods' agreement is therefore also counted without it."}], "members": [{"member": "Sn", "note": "Its own record lists a doubt. Its radical was aimed by rule, with no wider search. It takes a hydrogen bond from an OH neither at the path's start nor at its top saddle.", "r²SCAN+rVV10": 0.0, "CCSD(T) on a cluster": 0.12, "HSE06-D3(BJ)": 0.02, "rev-vdW-DF2": -0.04, "RPBE": -0.02, "ωB97M-V": 0.1}, {"member": "Zr", "note": "Its own record lists a doubt. It counts from a metastable form of the surface, which other members may not. Its radical was aimed by rule, with no wider search. It takes a hydrogen bond from an OH neither at the path's start nor at its top saddle.", "r²SCAN+rVV10": 0.01, "HSE06-D3(BJ)": 0.04, "rev-vdW-DF2": -0.06, "RPBE": -0.02, "ωB97M-V": 0.15}], "agreement": {"margin": 0.03, "all methods but CCSD(T) on a cluster and RPBE": {"on_each_member's_sign": {"agree": 0, "disagree": 2}, "on_each_pair's_order": {"agree": 0, "disagree": 0, "too_close_to_tell": 1}}, "all methods": {"on_each_member's_sign": {"agree": 0, "disagree": 2}, "on_each_pair's_order": {"agree": 0, "disagree": 0, "too_close_to_tell": 1}}, "HSE06-D3(BJ) against r²SCAN+rVV10": {"on_each_member's_sign": {"agree": 0, "disagree": 0, "too_close_to_tell": 2}, "on_each_pair's_order": {"agree": 0, "disagree": 0, "too_close_to_tell": 1}, "mean_difference": 0.025, "mean_absolute_difference_as_percent_of_the_mean_size": null, "mean_absolute_difference_in_changes_between_members_as_percent_of_their_mean_size": null}, "rev-vdW-DF2 against r²SCAN+rVV10": {"on_each_member's_sign": {"agree": 0, "disagree": 0, "too_close_to_tell": 2}, "on_each_pair's_order": {"agree": 0, "disagree": 0, "too_close_to_tell": 1}, "mean_difference": -0.055, "mean_absolute_difference_as_percent_of_the_mean_size": null, "mean_absolute_difference_in_changes_between_members_as_percent_of_their_mean_size": null}, "ωB97M-V against r²SCAN+rVV10": {"on_each_member's_sign": {"agree": 0, "disagree": 0, "too_close_to_tell": 2}, "on_each_pair's_order": {"agree": 0, "disagree": 0, "too_close_to_tell": 1}, "mean_difference": 0.12, "mean_absolute_difference_as_percent_of_the_mean_size": null, "mean_absolute_difference_in_changes_between_members_as_percent_of_their_mean_size": null}, "RPBE against r²SCAN+rVV10": {"on_each_member's_sign": {"agree": 0, "disagree": 0, "too_close_to_tell": 2}, "on_each_pair's_order": {"agree": 0, "disagree": 0, "too_close_to_tell": 1}, "mean_difference": -0.025, "mean_absolute_difference_as_percent_of_the_mean_size": null, "mean_absolute_difference_in_changes_between_members_as_percent_of_their_mean_size": null}}}, {"quantity": "the largest rise on the whole way from the reactants to the products, any desorption included, in eV", "methods_and_checks": [{"for": ["Sn"], "about": "Plane-wave PAW DFT on slabs in the DFT code, with no zero-point terms. A learned potential proposed the structures, r²SCAN+rVV10 converged them, and any other method is a single point on those. This sort of step hasn't been checked against measurements. Where 17 of our saddles' energies from the gas were set against experiments, mostly for small molecules on silicon and metals, r²SCAN+rVV10 was off by 0.38 eV on average (70% of their mean size), and too low in 16. On the same structures the error was 0.30 eV (55%) in rev-vdW-DF2, 0.28 eV (51%) in RPBE. RPBE has no dispersion term, so can put a state that dispersion binds, as it does a large adsorbed molecule, far too high. The methods' agreement is therefore also counted without it. A value “on a cluster” is a hybrid's on the slab, corrected to the named method on a cluster that is cut from it, and so isn't independent of that hybrid's."}, {"for": ["Zr"], "about": "Plane-wave PAW DFT on slabs in the DFT code, with no zero-point terms. A learned potential proposed the structures, r²SCAN+rVV10 converged them, and any other method is a single point on those. This sort of step hasn't been checked against measurements. Where 17 of our saddles' energies from the gas were set against experiments, mostly for small molecules on silicon and metals, r²SCAN+rVV10 was off by 0.38 eV on average (70% of their mean size), and too low in 16. On the same structures the error was 0.30 eV (55%) in rev-vdW-DF2, 0.28 eV (51%) in RPBE. RPBE has no dispersion term, so can put a state that dispersion binds, as it does a large adsorbed molecule, far too high. The methods' agreement is therefore also counted without it."}], "members": [{"member": "Sn", "note": "Its own record lists a doubt. Its radical was aimed by rule, with no wider search. It takes a hydrogen bond from an OH neither at the path's start nor at its top saddle.", "r²SCAN+rVV10": 0.6, "CCSD(T) on a cluster": 0.52, "HSE06-D3(BJ)": 0.49, "rev-vdW-DF2": 0.5, "RPBE": 0.0, "ωB97M-V": 0.56}, {"member": "Zr", "note": "Its own record lists a doubt. It counts from a metastable form of the surface, which other members may not. Its radical was aimed by rule, with no wider search. It takes a hydrogen bond from an OH neither at the path's start nor at its top saddle.", "r²SCAN+rVV10": 0.15, "HSE06-D3(BJ)": 0.14, "rev-vdW-DF2": 0.13, "RPBE": 0.0, "ωB97M-V": 0.15}], "agreement": {"margin": 0.03, "all methods but CCSD(T) on a cluster and RPBE": {"on_each_member's_sign": {"agree": 2, "disagree": 0}, "on_each_pair's_order": {"agree": 1, "disagree": 0}}, "all methods": {"on_each_member's_sign": {"agree": 0, "disagree": 0, "too_close_to_tell": 2}, "on_each_pair's_order": {"agree": 0, "disagree": 0, "too_close_to_tell": 1}}, "HSE06-D3(BJ) against r²SCAN+rVV10": {"on_each_member's_sign": {"agree": 2, "disagree": 0}, "on_each_pair's_order": {"agree": 1, "disagree": 0}, "mean_difference": -0.06, "mean_absolute_difference_as_percent_of_the_mean_size": 16.0, "mean_absolute_difference_in_changes_between_members_as_percent_of_their_mean_size": 22.2}, "rev-vdW-DF2 against r²SCAN+rVV10": {"on_each_member's_sign": {"agree": 2, "disagree": 0}, "on_each_pair's_order": {"agree": 1, "disagree": 0}, "mean_difference": -0.06, "mean_absolute_difference_as_percent_of_the_mean_size": 16.0, "mean_absolute_difference_in_changes_between_members_as_percent_of_their_mean_size": 17.8}, "ωB97M-V against r²SCAN+rVV10": {"on_each_member's_sign": {"agree": 2, "disagree": 0}, "on_each_pair's_order": {"agree": 1, "disagree": 0}, "mean_difference": -0.02, "mean_absolute_difference_as_percent_of_the_mean_size": 5.3, "mean_absolute_difference_in_changes_between_members_as_percent_of_their_mean_size": 8.9}, "RPBE against r²SCAN+rVV10": {"on_each_member's_sign": {"agree": 0, "disagree": 0, "too_close_to_tell": 2}, "on_each_pair's_order": {"agree": 0, "disagree": 0, "too_close_to_tell": 1}, "mean_difference": -0.375, "mean_absolute_difference_as_percent_of_the_mean_size": 100.0, "mean_absolute_difference_in_changes_between_members_as_percent_of_their_mean_size": 100.0}}}, {"quantity": "the adsorption energy, in eV", "methods_and_checks": [{"for": ["Sn"], "about": "Plane-wave PAW DFT on slabs in the DFT code, with no zero-point terms. A learned potential proposed the structures, r²SCAN+rVV10 converged them, and any other method is a single point on those. This sort of step hasn't been checked against measurements. Where 17 of our saddles' energies from the gas were set against experiments, mostly for small molecules on silicon and metals, r²SCAN+rVV10 was off by 0.38 eV on average (70% of their mean size), and too low in 16. On the same structures the error was 0.30 eV (55%) in rev-vdW-DF2, 0.28 eV (51%) in RPBE. RPBE has no dispersion term, so can put a state that dispersion binds, as it does a large adsorbed molecule, far too high. The methods' agreement is therefore also counted without it. A value “on a cluster” is a hybrid's on the slab, corrected to the named method on a cluster that is cut from it, and so isn't independent of that hybrid's."}, {"for": ["Zr"], "about": "Plane-wave PAW DFT on slabs in the DFT code, with no zero-point terms. A learned potential proposed the structures, r²SCAN+rVV10 converged them, and any other method is a single point on those. This sort of step hasn't been checked against measurements. Where 17 of our saddles' energies from the gas were set against experiments, mostly for small molecules on silicon and metals, r²SCAN+rVV10 was off by 0.38 eV on average (70% of their mean size), and too low in 16. On the same structures the error was 0.30 eV (55%) in rev-vdW-DF2, 0.28 eV (51%) in RPBE. RPBE has no dispersion term, so can put a state that dispersion binds, as it does a large adsorbed molecule, far too high. The methods' agreement is therefore also counted without it."}], "members": [{"member": "Sn", "note": "Its own record lists a doubt. Its radical was aimed by rule, with no wider search. It takes a hydrogen bond from an OH neither at the path's start nor at its top saddle.", "CCSD(T) on a cluster": 0.02, "HSE06-D3(BJ)": -0.1, "rev-vdW-DF2": -0.28, "RPBE": -0.09, "ωB97M-V": -0.01}, {"member": "Zr", "note": "Its own record lists a doubt. It counts from a metastable form of the surface, which other members may not. Its radical was aimed by rule, with no wider search. It takes a hydrogen bond from an OH neither at the path's start nor at its top saddle.", "r²SCAN+rVV10": -0.12, "HSE06-D3(BJ)": -0.08, "rev-vdW-DF2": -0.22, "RPBE": -0.05, "ωB97M-V": -0.02}]}, {"quantity": "the reaction energy, in eV", "methods_and_checks": [{"for": ["Sn"], "about": "Plane-wave PAW DFT on slabs in the DFT code, with no zero-point terms. A learned potential proposed the structures, r²SCAN+rVV10 converged them, and any other method is a single point on those. This sort of step hasn't been checked against measurements. Where 17 of our saddles' energies from the gas were set against experiments, mostly for small molecules on silicon and metals, r²SCAN+rVV10 was off by 0.38 eV on average (70% of their mean size), and too low in 16. On the same structures the error was 0.30 eV (55%) in rev-vdW-DF2, 0.28 eV (51%) in RPBE. RPBE has no dispersion term, so can put a state that dispersion binds, as it does a large adsorbed molecule, far too high. The methods' agreement is therefore also counted without it. A value “on a cluster” is a hybrid's on the slab, corrected to the named method on a cluster that is cut from it, and so isn't independent of that hybrid's."}, {"for": ["Zr"], "about": "Plane-wave PAW DFT on slabs in the DFT code, with no zero-point terms. A learned potential proposed the structures, r²SCAN+rVV10 converged them, and any other method is a single point on those. This sort of step hasn't been checked against measurements. Where 17 of our saddles' energies from the gas were set against experiments, mostly for small molecules on silicon and metals, r²SCAN+rVV10 was off by 0.38 eV on average (70% of their mean size), and too low in 16. On the same structures the error was 0.30 eV (55%) in rev-vdW-DF2, 0.28 eV (51%) in RPBE. RPBE has no dispersion term, so can put a state that dispersion binds, as it does a large adsorbed molecule, far too high. The methods' agreement is therefore also counted without it."}], "members": [{"member": "Sn", "note": "Its own record lists a doubt. Its radical was aimed by rule, with no wider search. It takes a hydrogen bond from an OH neither at the path's start nor at its top saddle.", "r²SCAN+rVV10": -0.82, "CCSD(T) on a cluster": -0.74, "HSE06-D3(BJ)": -0.82, "rev-vdW-DF2": -0.93, "RPBE": -0.89, "ωB97M-V": -0.81}, {"member": "Zr", "note": "Its own record lists a doubt. It counts from a metastable form of the surface, which other members may not. Its radical was aimed by rule, with no wider search. It takes a hydrogen bond from an OH neither at the path's start nor at its top saddle.", "r²SCAN+rVV10": -1.0, "HSE06-D3(BJ)": -0.99, "rev-vdW-DF2": -1.14, "RPBE": -1.01, "ωB97M-V": -0.96}], "agreement": {"margin": 0.03, "all methods but CCSD(T) on a cluster and RPBE": {"on_each_member's_sign": {"agree": 2, "disagree": 0}, "on_each_pair's_order": {"agree": 1, "disagree": 0}}, "all methods": {"on_each_member's_sign": {"agree": 2, "disagree": 0}, "on_each_pair's_order": {"agree": 1, "disagree": 0}}, "HSE06-D3(BJ) against r²SCAN+rVV10": {"on_each_member's_sign": {"agree": 2, "disagree": 0}, "on_each_pair's_order": {"agree": 1, "disagree": 0}, "mean_difference": 0.005, "mean_absolute_difference_as_percent_of_the_mean_size": 0.5, "mean_absolute_difference_in_changes_between_members_as_percent_of_their_mean_size": 5.6}, "rev-vdW-DF2 against r²SCAN+rVV10": {"on_each_member's_sign": {"agree": 2, "disagree": 0}, "on_each_pair's_order": {"agree": 1, "disagree": 0}, "mean_difference": -0.125, "mean_absolute_difference_as_percent_of_the_mean_size": 13.7, "mean_absolute_difference_in_changes_between_members_as_percent_of_their_mean_size": 16.7}, "ωB97M-V against r²SCAN+rVV10": {"on_each_member's_sign": {"agree": 2, "disagree": 0}, "on_each_pair's_order": {"agree": 1, "disagree": 0}, "mean_difference": 0.025, "mean_absolute_difference_as_percent_of_the_mean_size": 2.7, "mean_absolute_difference_in_changes_between_members_as_percent_of_their_mean_size": 16.7}, "RPBE against r²SCAN+rVV10": {"on_each_member's_sign": {"agree": 2, "disagree": 0}, "on_each_pair's_order": {"agree": 1, "disagree": 0}, "mean_difference": -0.04, "mean_absolute_difference_as_percent_of_the_mean_size": 4.4, "mean_absolute_difference_in_changes_between_members_as_percent_of_their_mean_size": 33.3}}}]}